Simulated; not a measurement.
{"formula": "C12H10N2O3", "space_group": "P-1", "property": "orbital make-up of the electronic states", "method": {"name": "r²SCAN+rVV10, with Löwdin's projections of the states", "program": "our DFT code", "known_error": "In our tests on 61 crystals, our DFT code and VASP agreed within 0.05 eV on a centre and 1 point on a share nine times in ten, but another choice of orbitals often changes a share by 10 to 60% of itself, and typically moves a centre by 0.1 eV, or by 0.3 for an early metal's d and 0.7 for a metal's p."}, "notes": ["Our DFT code projects the states on free atoms' orbitals, made orthogonal by Löwdin's method, and our own script averages over energy, so counts and shares are approximate.", "A shell's centre is the mean energy of the middle 80% of its filled states, over all its element's atoms, and its marks are the means around their 10% and 90% points. Its count includes its share of the bonds, so a formally empty shell has one too.", "What a shell has below the lowest energy that is counted, as in the 2s bands of N, O and F, is left out, so its count can be short.", "Energies are from the valence-band top, and states are counted down to −12 eV. A shell may have gaps between its marks, so its centre is a mean and needn't be a level. Weight in a distant band can pull a mark far out, and the centre too.", "The shares of the highest filled and the lowest empty state are means over any states that are degenerate with them. Those within 0.3 eV can differ, since a flatter band nearby can outweigh that state.", "The rest of the states lies in shells that aren't named, such as most elements' outer s, or in no orbital, as between the atoms.", "The remaining notes are on the crystal's structure and ground state.", "In a crystal of molecules, the gap in r²SCAN+rVV10 was typically 35 to 45% narrower than by G₀W₀ in our tests."], "structure": {"cell": {"a": 7.101, "b": 8.194, "c": 9.104, "alpha": 103.82, "beta": 97.72, "gamma": 95.49}, "sites": [["C", "2i", 0.07, 0.2613, 0.0055], ["C", "2i", 0.1168, 0.7068, 0.9649], ["C", "2i", 0.1636, 0.5754, 0.8521], ["C", "2i", 0.2249, 0.8627, 0.6034], ["C", "2i", 0.2318, 0.026, 0.5862], ["C", "2i", 0.2474, 0.7314, 0.4807], ["C", "2i", 0.2611, 0.0574, 0.4468], ["C", "2i", 0.2739, 0.7646, 0.3416], ["C", "2i", 0.2809, 0.9277, 0.3196], ["C", "2i", 0.3065, 0.9578, 0.1661], ["C", "2i", 0.363, 0.5936, 0.8644], ["C", "2i", 0.4352, 0.7354, 0.9844], ["H", "2i", 0.0617, 0.4793, 0.7702], ["H", "2i", 0.1852, 0.3559, 0.0823], ["H", "2i", 0.2022, 0.0358, 0.1322], ["H", "2i", 0.2013, 0.838, 0.7118], ["H", "2i", 0.2137, 0.1298, 0.6796], ["H", "2i", 0.244, 0.6027, 0.4931], ["H", "2i", 0.289, 0.6608, 0.2465], ["H", "2i", 0.4482, 0.0268, 0.1735], ["H", "2i", 0.4463, 0.5156, 0.7928], ["H", "2i", 0.4187, 0.207, 0.9683], ["O", "2i", 0.1091, 0.1427, 0.9078], ["O", "2i", 0.2269, 0.3372, 0.5482], ["O", "2i", 0.3179, 0.273, 0.327], ["N", "2i", 0.2688, 0.2338, 0.4399], ["N", "2i", 0.2871, 0.8036, 0.044]], "relaxed_in": "r²SCAN+rVV10", "starting_structure": "a measured one from the Crystallography Open Database"}, "values": {"filled_shells": {"C 2p": {"electrons_per_atom": 2.8, "centre_eV": -4.76, "lower_mark_eV": -9.3, "upper_mark_eV": -0.8}, "H 1s": {"electrons_per_atom": 0.7, "centre_eV": -5.77, "lower_mark_eV": -9.8, "upper_mark_eV": -2.8}, "O 2p": {"electrons_per_atom": 4.4, "centre_eV": -3.52, "lower_mark_eV": -8.1, "upper_mark_eV": -0.7}, "N 2p": {"electrons_per_atom": 2.5, "centre_eV": -6.63, "lower_mark_eV": -9.6, "upper_mark_eV": -1.6}}, "shares_within_0.3_eV_of_the_valence_band_top_percent": {"C 2p": 83, "O 2p": 14, "N 2p": 2, "the rest": 1}, "shares_within_0.3_eV_of_the_conduction_band_bottom_percent": {"O 2p": 41, "C 2p": 29, "N 2p": 26, "H 1s": 1, "the rest": 3}, "shares_of_the_highest_filled_state_percent": {"C 2p": 86, "O 2p": 12, "N 2p": 1, "the rest": 1}, "shares_of_the_lowest_empty_state_percent": {"O 2p": 38, "C 2p": 33, "N 2p": 25, "H 1s": 1, "the rest": 4}}, "ground_state": {"method": "r²SCAN+rVV10", "program": "our DFT code", "energy_above_hull_meV_per_atom": 357, "magnetic_order": "none"}, "notes_on_the_results": {"notes": ["The remaining notes are on the crystal's structure and ground state.", "Its volume ends 5% smaller than in the measured structure from which it began. The calculation leaves out thermal and zero-point expansion."]}, "run_times": {"this_property": ["Our DFT code, r²SCAN+rVV10 single point with density of states (54 atoms, 48 k-points, 392-point k-mesh for the density of states): 2.5 min on 16 vCPUs (Intel Xeon)."]}}